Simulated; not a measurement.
{"formula": "Ca4FeNi2C5", "space_group": "C2/m", "property": "band gap and magnetic moments under pressure", "method": {"name": "r²SCAN, from cells of slightly less and more volume with the shape and atoms relaxed, at 0 K", "program": "dft", "known_error": "In our tests of r²SCAN on nine mostly stiff crystals without moments, the gap's dE/d ln V was on average 1.0 eV from the measured one and its dE/dP 7 meV per GPa, though a soft crystal's error per GPa can be many times that, and those tests say nothing of a magnet's slopes."}, "notes": ["The remaining notes are on the crystal's structure and ground state.", "r²SCAN puts the magnetic metals Cr, Fe and Co too low in energy beside many of their compounds, so one that has been made can seem unstable, most of all where that element is among its competing phases.", "r²SCAN can choose the wrong magnetic order, or give one to a crystal that really has none."], "caution": "Some of these results are doubtful; see the notes after them.", "values": {"gap_slope_with_pressure_meV_per_GPa": 10.1, "gap_slope_with_log_volume_eV": -0.81, "least_direct_gap_slope_with_log_volume_eV": -0.91, "log_moment_slope_with_log_volume": 0.65, "hydrostatic_bulk_modulus_GPa": 79.9}, "structure": {"cell": {"a": 11.094, "b": 3.837, "c": 9.701, "beta": 112.6}, "sites": [["Ca", "4i", 0.1011, 0, 0.3977], ["Ca", "4i", 0.2517, 0, 0.8347], ["Fe", "2a", 0, 0, 0], ["Ni", "4i", 0.4594, 0, 0.1643], ["C", "2b", 0, 0.5, 0], ["C", "4i", 0.3266, 0, 0.3885], ["C", "4i", 0.3979, 0, 0.3098]], "relaxed_in": "r²SCAN", "starting_structure": "a calculated one, made by putting other elements into a structure from the Materials Project or the Crystallography Open Database and relaxing it with the learned potential PET-OMat"}, "ground_state": {"method": "r²SCAN", "program": "dft", "energy_above_hull_meV_per_atom": 24, "band_gap_eV": 0.12, "magnetic_order": "antiferromagnetic"}, "notes_on_the_results": {"notes": ["With 1% less and more volume (steps of 0.01 in ln V), and the shape and atoms relaxed, in the same magnetic order, the pressure changes by +0.82 and −0.78 GPa, which is a bulk modulus of 79.9 GPa. Each 1% of volume changes a by 0.27%, b by 0.33% and c by 0.32%, and the angles too.", "The r²SCAN gap changes by +8 meV when squeezed and by −8 meV when stretched, so dE/d ln V is −0.81 eV and dE/dP is 10.1 meV per GPa.", "The least direct gap changes by +9 meV when squeezed and by −9 meV when stretched, so its dE/d ln V is −0.91 eV and its dE/dP is 11.4 meV per GPa.", "The integral of the spin density's size, which is 0.28 μB per atom, changes by −0.66% when squeezed and by +0.65% when stretched, so d ln m/d ln V is 0.65.", "A slope of under 1 eV in the volume is within the method's error, so even its sign is unsure.", "The remaining notes are on the crystal's structure and ground state.", "Calculated moments can open a gap as narrow as this crystal's in one that is really a metal, as r²SCAN's do in TaSe₂, though a real gap may also be wider."]}, "run_times": {"this_property": ["r²SCAN relaxation in a fixed cell, 9 runs (24 atoms, 120 k-points, spin-polarised): from 40 s (2 steps) to 1.7 min (5 steps) on 16 vCPUs (AMD EPYC), summing to 11 min.", "r²SCAN single point with band energies, 3 runs (24 atoms, 120 k-points, bands at 219 k-points, spin-polarised): 78 to 92 s each on 16 vCPUs (AMD EPYC), summing to 4.4 min.", "Together these used 4.2 vCPU-hours."]}}